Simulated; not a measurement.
{"formula": "Y3Al3Ge2", "space_group": "Cmcm", "property": "relaxed structure and formation energy", "method": {"name": "r²SCAN", "program": "dft", "known_error": "On alloys and other crystals with few anions or none in our tests, it missed measured formation enthalpies by 0.05 eV per atom and volumes by 1.5% on average. Its competing phases and elements may have used any of our builds. Put on one zero, their energies agreed within 0.13 meV per atom in nine of ten, but about one magnetic run in fifty ended in another state."}, "notes": ["The hull is built from a list of measured and predicted phases of these elements, in the same method. Most of those were relaxed by a learned potential and then loosely by DFT, which in a few left the potential's cell as it was.", "In our tests the cohesive energies of 22 transition metals missed by 0.4 eV per atom on average, and a compound carries its elements' errors in proportion.", "The states at the Fermi level are averaged over about 0.1 eV.", "A label such as Y1 counts that element's sites, in the structure's order.", "The formation energy is relative to hcp Y (ferromagnetic in r²SCAN, unlike the real metal; the moments lower that metal by about 40 meV per Y atom), fcc Al and diamond Ge.", "Our list of phases has no other structure of this formula, so none was compared."], "values": {"formation_energy_eV_per_atom": -0.648, "energy_above_hull_meV_per_atom": 85, "cohesive_energy_eV_per_atom": 4.51, "band_gap_eV": 0.0, "states_at_fermi_level_per_eV_per_atom": 0.39, "unenhanced_sommerfeld_coefficient_mJ_per_K2_per_mol_of_atoms": 0.92, "density_g_per_cm3": 4.65, "volume_Å3_per_atom": 22.01, "magnetic_order": "none", "dimensions_of_bonding": 3, "is_polar": false, "nearest_neighbours_Å": {"Al–Al": 2.43, "Al–Ge": 2.46, "Y–Al": 2.99, "Y–Ge": 2.99}, "neighbours": {"Y1": "5 Al (1 at 2.99, 2 at 3.01 and 2 at 3.27 Å) and 4 Ge at 2.99 Å", "Y2": "4 Ge (2 at 3.06, 1 at 3.33 and 1 at 3.37 Å) and 7 Al at 3.14 to 3.27 Å", "Al1": "2 Ge at 2.62 Å (100° apart) and 7 Y (1 at 2.99, 4 at 3.23 and 2 at 3.27 Å)", "Al2": "1 Al at 2.43 Å, 2 Ge at 2.46 Å and 6 Y at 3.01 to 3.27 Å", "Ge": "3 Al (2 at 2.46 and 1 at 2.62 Å) and 6 Y at 2.99 to 3.37 Å"}, "shortest_distances_of_other_pairs_Å": {"Y–Y": 3.97}, "lowest_mixture_of_other_formulas": [{"formula": "YAl2", "space_group": "Fd-3m", "share_of_atoms": 0.375, "formation_energy_eV_per_atom": -0.581, "structure_is_from": "the Materials Project"}, {"formula": "YAlGe", "space_group": "Cmcm", "share_of_atoms": 0.375, "formation_energy_eV_per_atom": -0.724, "structure_is_from": "the Materials Project"}, {"formula": "YGe", "space_group": "Cmcm", "share_of_atoms": 0.25, "formation_energy_eV_per_atom": -0.977, "structure_is_from": "the Materials Project"}], "energy_above_that_mixture_meV_per_atom": 85}, "structure": {"cell": {"a": 4.068, "b": 11.1, "c": 15.602}, "sites": [["Y", "4c", 0, 0.0816, 0.25], ["Y", "8f", 0, 0.3641, 0.0937], ["Al", "4c", 0, 0.8126, 0.25], ["Al", "8f", 0, 0.074, 0.0573], ["Ge", "8f", 0, 0.3386, 0.6213]], "relaxed_in": "r²SCAN", "before_relaxation": {"source": "a guess, made by putting other elements into a known structure and scaling its cell", "space_group": "Cmcm", "cell": {"a": 4.03, "b": 11.254, "c": 15.669}, "sites": [["Y", "4c", 0, 0.0551, 0.25], ["Y", "8f", 0, 0.3491, 0.0905], ["Al", "4c", 0, 0.7794, 0.25], ["Al", "8f", 0, 0.0691, 0.0586], ["Ge", "8f", 0, 0.3563, 0.6208]]}}, "notes_on_the_results": {"notes": ["DFT reaches this structure both by itself and after a learned potential has taken the relaxation's first steps. No distortion of lower symmetry was looked for, except any that an order of spins or orbitals brings, so the crystal may be unstable against one.", "No lower state came from starting with parallel or opposed spins."]}, "run_times": {"relaxation_and_ground_state": ["The learned potential PET-MAD, first guess at the structure, which DFT may not use (16 atoms): 13 s on 4 vCPUs (AMD EPYC).", "r²SCAN single point, 3 runs (16 atoms): from 12 s (120 k-points, light settings) to 25 s (24 k-points, spin-polarised) on 4 vCPUs (AMD EPYC), summing to 58 s.", "r²SCAN single point, 10 runs: from 9 s (16 atoms, 120 k-points, spin-polarised, light settings) to 24 s (32 atoms, 90 k-points, spin-polarised, light settings) on 16 vCPUs (AMD EPYC), summing to 2.3 min.", "r²SCAN relaxation, 2 runs (16 atoms, 6 steps): 11 s (48 k-points) and 14 s (120 k-points) on 16 vCPUs (AMD EPYC).", "r²SCAN single point with band energies (16 atoms, 180 k-points, bands at 130 k-points): 18 s on 16 vCPUs (AMD EPYC).", "Together these used 53 vCPU-minutes."]}}